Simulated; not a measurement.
{"formula": "Ti5FeIr6", "space_group": "Immm", "property": "electric field gradients and quadrupole couplings", "method": {"name": "r²SCAN", "program": "dft", "known_error": "These runs use the DFT code's usual PAW data, as the ground state did."}, "notes": ["The gradients are for atoms at rest. Vzz is the tensor's principal value of largest size. A coupling is the size of eQVzz/h, for the isotope's tabulated quadrupole moment Q (Stone, IAEA, INDC(NDS)-0833, 2021). A site's number counts its element's sites in the structure's order.", "Spin–orbit coupling is left out, which can move the gradients at and beside Ir. In our tests it moved some heavy elements' by next to nothing, and Bi's in Bi₂Se₃ by over half.", "The gradients are those of the magnetic state, whose order, uneven filling of the orbitals or slight distortion can give a site a gradient or an asymmetry that the structure's symmetry forbids. Where it makes a site's atoms differ, the largest is given. An NQR line leaves out the hyperfine field of that order, which would split it.", "The remaining notes are on the crystal's structure and ground state.", "r²SCAN can give a metal moments that are too large, or that the real one lacks, and can choose the wrong order."], "caution": "Some of these results are doubtful; see the notes after them.", "values": {"sites": {"Ti1": {"Vzz_1e21_V_per_m2": -2.27, "asymmetry": 0.5, "isotope": "49Ti", "quadrupole_coupling_size_MHz": 13.6, "highest_NQR_line_MHz": 2.83}, "Ti2": {"Vzz_1e21_V_per_m2": 1.49, "asymmetry": 0.38, "isotope": "49Ti", "quadrupole_coupling_size_MHz": 8.93, "highest_NQR_line_MHz": 1.88}, "Ti3": {"Vzz_1e21_V_per_m2": -1.02, "asymmetry": 0.78, "isotope": "49Ti", "quadrupole_coupling_size_MHz": 6.07, "highest_NQR_line_MHz": 1.22}, "Fe": {"Vzz_1e21_V_per_m2": 5.31, "asymmetry": 0.1}, "Ir1": {"Vzz_1e21_V_per_m2": 1.74, "asymmetry": 0.77, "Vzz_axis": "along b", "isotope": "191Ir", "quadrupole_coupling_size_MHz": 34.3, "highest_NQR_line_MHz": 18.7}, "Ir2": {"Vzz_1e21_V_per_m2": 12.0, "asymmetry": 0.14, "Vzz_axis": "at 30° to its shortest bond (to Ti)", "isotope": "191Ir", "quadrupole_coupling_size_MHz": 237, "highest_NQR_line_MHz": 119}}}, "structure": {"cell": {"a": 4.137, "b": 6.918, "c": 12.262}, "sites": [["Ti", "2a", 0, 0, 0], ["Ti", "4i", 0, 0, 0.3576], ["Ti", "4j", 0.5, 0, 0.1816], ["Fe", "2d", 0.5, 0, 0.5], ["Ir", "4h", 0, 0.2783, 0.5], ["Ir", "8l", 0, 0.2345, 0.1676]], "relaxed_in": "r²SCAN", "starting_structure": "a guess, made by putting other elements into another crystal's structure, and relaxing or resizing it with learned potentials"}, "ground_state": {"method": "r²SCAN", "program": "dft", "energy_above_hull_meV_per_atom": 0, "magnetic_order": "ferromagnetic", "kind_of_order_is_decided_in_this_method": false}, "notes_on_the_results": {"notes": ["By Löwdin's projections in the DFT code, Ir1's d orbitals hold 8.01 electrons, and dxy + dx²−y² − (dxz + dyz)/2 − dz² is −0.06, with z along the axis of Vzz; Ir2's d orbitals hold 8.01 electrons, and dxy + dx²−y² − (dxz + dyz)/2 − dz² is −0.05, with z along the axis of Vzz. These counts move charge from anions to cations, so they compare only between sites with like neighbours, and to about 0.03 electron. A positive imbalance makes Vzz more positive, but uneven p orbitals, which aren't counted, often outweigh it.", "The gradient at Ir1 and Ir2 is less sure than the known error says.", "At Ti1, Ti2, Ti3 and Fe, a coarser mesh of k-points may change the gradient by up to a quarter, or by 0.04 × 10²¹ V/m² where it is small.", "The remaining notes are on the crystal's structure and ground state.", "The magnetic order is undecided, since the lowest states are too close to rank with confidence."]}, "run_times": {"this_property": ["r²SCAN single point with electric field gradients (12 atoms, 1,080 k-points, spin-polarised): 2.3 min on 16 vCPUs (Intel Xeon).", "r²SCAN single point with electric field gradients on a coarser k-mesh as a check (12 atoms, 480 k-points, spin-polarised): 85 s on 4 vCPUs (Intel Xeon).", "r²SCAN single point (12 atoms, 480 k-points, spin-polarised): 41 s on 16 vCPUs (AMD EPYC).", "Together these used 54 vCPU-minutes."]}}